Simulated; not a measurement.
{"formula": "Al4SnTe7", "space_group": "Pmn2_1", "property": "Mössbauer parameters", "of": {"nucleus": "119Sn"}, "method": {"name": "r²SCAN+rVV10", "program": "dft", "known_error": "In our tests its isomer shifts missed 27 measured ones by 0.12 mm/s on average, and its splittings were typically a quarter off, and too large for tin(II)."}, "notes": ["The parameters are for atoms at rest. Velocities are for the γ ray of 23.87 keV. The splitting has the sign of eQVzz, for the excited level's tabulated quadrupole moment Q of −132 mb (Stone, IAEA, INDC(NDS)-0833, 2021).", "The isomer shift is against CaSnO₃ or SnO₂, from the density at the nucleus by a straight line that is fitted to the measured shifts of 27 sites. How well it ranks similar crystals hasn't been tested.", "Spin–orbit coupling is left out, which can move the gradients at and beside Sn and Te. In our tests it moved some heavy elements' by next to nothing, and Bi's in Bi₂Se₃ by over half.", "The remaining notes are on the crystal's structure and ground state.", "The gap in r²SCAN+rVV10 is typically 20 to 30% too narrow, by our tests."], "values": {"sites": {"Sn": {"isomer_shift_mm_per_s": 3.35, "quadrupole_splitting_mm_per_s": 1.01, "Vzz_1e21_V_per_m2": -11.0, "asymmetry": 0.8, "Vzz_axis": "along b"}}}, "structure": {"cell": {"a": 16.596, "b": 7.197, "c": 6.816}, "sites": [["Al", "4b", 0.1249, 0.161, 0], ["Al", "4b", 0.2472, 0.6788, 0.0067], ["Sn", "2a", 0, 0.4584, 0.5389], ["Te", "2a", 0, 0.3669, 0.1021], ["Te", "4b", 0.1174, 0.1564, 0.6099], ["Te", "4b", 0.1176, 0.8284, 0.1333], ["Te", "4b", 0.2396, 0.674, 0.6154]], "relaxed_in": "r²SCAN+rVV10", "starting_structure": "a calculated one from the Alexandria database"}, "ground_state": {"method": "r²SCAN+rVV10", "program": "dft", "energy_above_hull_meV_per_atom": 36, "magnetic_order": "none"}, "notes_on_the_results": {"notes": ["By Löwdin's projections, Sn's valence shell holds 1.88 s and 1.87 p electrons, of which the p orbital along the axis of Vzz holds 0.73 electrons, and the two across it 0.57 each on average. These counts move charge from anions to cations, so they compare only between sites with like neighbours, and to about 0.03 electron. In our tests an imbalance of under 0.2 electron followed the gradient poorly. In a few test crystals an s electron was worth about +3.6 mm/s of shift, and a p electron −0.4."]}, "run_times": {"this_property": ["r²SCAN+rVV10 single point with electric field gradients (24 atoms, 60 k-points): 29 s on 16 vCPUs (AMD EPYC).", "r²SCAN+rVV10 single point (24 atoms, 60 k-points): 50 s on 16 vCPUs (AMD EPYC).", "Together these used 21 vCPU-minutes."]}}